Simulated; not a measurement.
{"formula": "YCo3B2", "space_group": "P6/mmm", "property": "a calculation that gave no result", "of": "relaxed structure and ground state", "method": {"name": "HSE06", "program": "dft", "in_general": "The crystal is relaxed with density functional theory in a plane-wave PAW code, using HSE06, a hybrid functional with a quarter of exact exchange at short range, with spin. DFT starts from a learned potential's guess (PET-MAD or PET-OMat) where that lies near the starting structure, and from the starting structure too where the guess goes far. A few collinear magnetic orders are tried wherever a moment survives, and the relaxation keeps the starting symmetry unless such an order lowers it. All this is at 0 K, for perfectly ordered crystals, without zero-point energy, spin–orbit coupling, a Hubbard U or long-range dispersion forces. Here r²SCAN relaxes each crystal first and searches its magnetic orders. HSE06 then relaxes it again on a coarser k-mesh, and its energy is corrected to the usual mesh by the change that r²SCAN shows between the two. That leaves an error of about 2 meV per atom in an insulator, and up to 20 in a metal. Where both functionals give a crystal no moments and a gap of over 0.15 eV, and r²SCAN shows that the coarser mesh displaces its structure, that is corrected in the same way."}, "notes": ["Its times may leave out other runs that it had begun."], "structure": {"relaxed_in": null, "starting_structure": "a measured one from the Crystallography Open Database", "before_relaxation": {"space_group": "P6/mmm", "cell": {"a": 5.051, "c": 3.035}, "sites": [["Y", "1a", 0, 0, 0], ["Co", "3g", 0.5, 0, 0.5], ["B", "2c", "1/3", "2/3", 0]]}}, "notes_on_the_results": {"notes": ["The electrons did not reach self-consistency."]}, "run_times": {"this_calculation": ["r²SCAN single point, 9 runs: from 4 s (6 atoms, 588 k-points, light settings) to 30 s (12 atoms, 288 k-points, spin-polarised, light settings) on 4 vCPUs (AMD EPYC), summing to 2.0 min.", "r²SCAN single point (12 atoms, 850 k-points, spin-polarised): 13 s on 16 vCPUs (AMD EPYC).", "r²SCAN relaxation, 2 runs (spin-polarised): 18 s (6 atoms, 768 k-points, 6 steps) and 5.7 min (12 atoms, 850 k-points, 5 steps) on 4 vCPUs.", "r²SCAN single point, 4 runs (12 atoms, spin-polarised, light settings): from 19 s (294 k-points) to 73 s (288 k-points) on 4 vCPUs (AMD EPYC), summing to 3.2 min.", "HSE06 single point, 6 runs (spin-polarised): from 38 s (6 atoms, 324 k-points) to 7.5 min (12 atoms, 162 k-points) on 16 vCPUs (AMD EPYC), summing to 15 min.", "HSE06 relaxation, with its SCF unconverged, 2 runs (12 atoms, 162 k-points, spin-polarised): 3.2 to 3.4 min each on 16 vCPUs.", "Together these used 6.6 vCPU-hours."]}}